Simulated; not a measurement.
{"formula": "SrLa3VO8", "space_group": "Cmcm", "property": "spin–orbit splittings at the band edges", "method": {"name": "r²SCAN with spin–orbit coupling", "program": "dft", "known_error": "In our tests on 11 semiconductors with no atom heavier than tellurium, r²SCAN's split-off energies were typically 5% under the measured ones (in Carrier and Wei, arXiv:cond-mat/0403409), while its gaps are usually too narrow, and its spin splittings have had only one test against measurement (Sakano et al., arXiv:1205.3005)."}, "notes": ["The bands, and so the gap, were made self-consistent with spin–orbit coupling, with no atom moved.", "The crystal has an inversion, which with time reversal keeps every level twofold, so no band's spins are split.", "Coordinates of k are in the reciprocal axes of the conventional cell.", "The remaining notes are on the crystal's structure and ground state.", "In our tests on thirteen oxides of pentavalent V, the gap in r²SCAN was from 13% narrower than the measured one to 30% wider, and more often wider."], "values": {"r²SCAN_gap_without_the_coupling_eV": 2.93, "r²SCAN_gap_with_the_coupling_eV": 2.92, "valence_top_at": "near k = (0, 1, 0.17)", "conduction_bottom_at": "near k = (0, 0.33, 0)", "valence_spin_splitting_meV": 0, "valence_spin_splitting_coefficient_α_eV_Å": 0, "conduction_spin_splitting_meV": 0, "conduction_spin_splitting_coefficient_α_eV_Å": 0}, "structure": {"cell": {"a": 5.924, "b": 18.389, "c": 7.742}, "sites": [["Sr", "4c", 0, 0.218, 0.25], ["La", "4c", 0, 0.0147, 0.25], ["La", "8f", 0, 0.3978, 0.5156], ["V", "4c", 0, 0.8038, 0.25], ["O", "8e", 0.2565, 0, 0], ["O", "8f", 0, 0.2499, 0.5714], ["O", "8g", 0.2446, 0.8557, 0.25], ["O", "8g", 0.25, 0.617, 0.25]], "relaxed_in": "r²SCAN", "starting_structure": "a guess, made by putting other elements into another crystal's structure, and relaxing or resizing it with learned potentials"}, "ground_state": {"method": "r²SCAN", "program": "dft", "energy_above_hull_meV_per_atom": 0, "magnetic_order": "none"}, "notes_on_the_results": {"notes": ["Without the coupling, the conduction edge at Γ has three levels within 60 meV. With it, the second pair of levels there lies 20 meV higher than the first, and the third 59 meV higher. The closest fit to one threefold level has a split-off energy of under 1 meV. That doesn't count as a value, since they may be unrelated f levels of La.", "Without the coupling, the valence edge isn't a threefold level that lies clear of the other bands, so it gets no split-off energy."]}, "run_times": {"this_property": ["r²SCAN+SOC single point with band energies (26 atoms, 24 k-points, with a search for the band edges over many further k-points): 29 s on 16 vCPUs (AMD EPYC)."]}}